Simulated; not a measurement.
{"formula": "YP5", "space_group": "P2_1/m", "property": "refractive index and optical absorption", "method": {"name": "r²SCAN by independent particles, moved to HSE06's gap, without excitons, local fields, phonons or spin–orbit coupling", "program": "dft", "known_error": "In our tests on 54 crystals with direct gaps over 1.2 eV, it missed the refractive index measured below the gap by 3% on average, while Abbe numbers were about a quarter too high, and absorption near the edge was often only half the measured."}, "notes": ["Coordinates of k are in the reciprocal axes of the conventional cell."], "caution": "Some of these results are doubtful; see the notes after them.", "structure": {"cell": {"a": 4.97, "b": 9.419, "c": 5.367, "beta": 102.24}, "sites": [["Y", "2e", 0.0031, 0.25, 0.3476], ["P", "2e", 0.2811, 0.25, 0.8938], ["P", "4f", 0.288, 0.5287, 0.4035], ["P", "4f", 0.3846, 0.5919, 0.0456]], "relaxed_in": "r²SCAN", "starting_structure": "a calculated one from the Materials Project"}, "values": {"refractive_index_at_long_wavelengths": 3.29, "electronic_permittivity": 10.8, "refractive_index_at_589_nm": 3.71, "refractive_index_at_589_nm_by_polarisation": {"along c": 3.46, "along b": 3.76, "perpendicular to the bc plane": 3.88}, "birefringence_at_long_wavelengths": 0.154, "birefringence_at_589_nm": 0.419, "abbe_number": null, "onset_of_direct_absorption_at_1_per_μm_eV": 1.38, "onset_above_band_gap_eV": 0.68, "onset_of_direct_absorption_at_10_per_μm_eV": 2.38, "direct_absorption_at_589_nm_per_μm": 7.5, "efficiency_of_an_ideal_solar_cell_0.5_μm_thick_by_direct_absorption_percent": 11.9}, "ground_state": {"method": "r²SCAN", "program": "dft", "energy_above_hull_meV_per_atom": 0, "magnetic_order": "none"}, "notes_on_the_results": {"notes": ["Every transition is moved up by 0.39 eV, which makes the least direct gap 1.37 eV, as in HSE06. The band gap in HSE06 is 0.70 eV, and without phonons nothing is absorbed between the two.", "The transition across r²SCAN's least direct gap, at a point near k = (0, 0.08, 0.5), is weak: its Kane energy 2|p|²/m is 0.48 eV, as a mean over polarisations. The first transition at that point whose mean Kane energy is 1 eV or more lies 1.13 eV higher.", "Some polarisation reaches 1 per μm at 1.37 eV, and at 1.74 eV all of them do, a spread of 0.37 eV.", "Up to 8 eV, the mean ε₂, smoothed, has a peak of 15 at 5.6 eV.", "Light of 589 nm lies above the direct gap, so the index there is the real part of a complex one, which we haven't tested and which can change fast with the wavelength. The mean index rises by 0.2267 from 656 to 486 nm, for an Abbe number of 11.9, which doesn't count, since the crystal absorbs at or near those wavelengths.", "Sunlight (AM1.5G) offers 60.5 mA/cm² above the band gap of 0.70 eV, of which a film 500 nm thick on a mirror, with no reflection at its front, absorbs 31.5. With only the radiative loss of a perfect absorber with that gap, a film's efficiency would be 11.9%. That counts only direct absorption. With so indirect a gap a real film also absorbs with a phonon's help, as silicon does, and could be far more efficient.", "The onsets share the error of HSE06's gap. In our tests on 27 semiconductors to which it gave under 1 eV, HSE06 missed the measured gap by 0.2 eV on average.", "The remaining notes are on the crystal's structure and ground state.", "In r²SCAN, a gap as narrow as this crystal's is often half the real one, or less."]}, "run_times": {"this_property": ["HSE06 single point with band energies (12 atoms, 72 k-points, bands at 2 k-points): 67 s on 16 vCPUs (AMD EPYC).", "r²SCAN single point with independent-particle optics, 2 runs (12 atoms, 144 k-points): 14 s (1 k-point for the optics, 28 empty bands) and 4.0 min (58 empty bands) on 4 vCPUs (AMD EPYC).", "Together these used 35 vCPU-minutes."]}}